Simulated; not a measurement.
{"formula": "BaLaMgRuO6", "space_group": "I-4", "property": "magnetic ordering temperature, exchange couplings and magnons", "method": {"name": "r²SCAN linear response, with a classical Monte Carlo", "program": "The DFT code and UppASD 6.0.2", "known_error": "On insulators it came within a fifth of the measured ordering temperature for 10 of 16 in our first test, but within a quarter for only 3 of 11 in a second, where it gave 0.5 to 5 times the measured one."}, "notes": ["These values belong to the calculated collinear order, which may well not be the real one, and another order would have others.", "The spins are turned slightly, with all the electrons free to relax, and the energy is mapped on E = −Σ J e·e over pairs of unit vectors, so a positive J favours parallel spins.", "The response is on a k-mesh of 75 points, with 212 empty bands and a smearing of 0.05 eV.", "The model leaves out anisotropy, which can hold a collinear order against a small gain.", "The Curie–Weiss temperature is much rougher than an ordering temperature, and can have the wrong sign where couplings compete.", "A coupling's neighbours are the number of such pairs that an atom of its first site has, on average.", "With the same couplings, quantum spins S would have mean-field and Curie–Weiss temperatures (S + 1)/S times as large as these classical ones.", "An element's sites are numbered as they come in the structure.", "The remaining notes are on the crystal's structure and ground state.", "r²SCAN can choose the wrong magnetic order, or give one to a crystal that really has none."], "caution": "Some of these results are doubtful; see the notes after them.", "values": {"neel_temperature_K": null, "mean_field_temperature_K": null, "curie_weiss_temperature_K": -169, "model_keeps_the_order": false, "magnon_bandwidth_meV": null, "mean_spins_with_what_they_induce_μB": {"Ru": 2.91}, "chief_couplings": [{"pair": "Ru–Ru", "distance_Å": 5.6, "neighbours": 4, "spins": "opposed", "J_meV": -4.04}, {"pair": "Ru–Ru", "distance_Å": 5.65, "neighbours": 8, "spins": "half opposed", "J_meV": -3.51}, {"pair": "Ru–Ru", "distance_Å": 7.93, "neighbours": 4, "spins": "parallel", "J_meV": 0.1}]}, "structure": {"cell": {"a": 5.605, "c": 8.063}, "sites": [["Ba", "2a", 0, 0, 0], ["La", "2b", 0, 0, 0.5], ["Mg", "2c", 0, 0.5, 0.25], ["Ru", "2d", 0, 0.5, 0.75], ["O", "4f", 0, 0.5, 0.5074], ["O", "8g", 0.2007, 0.215, 0.7346]], "relaxed_in": "r²SCAN", "starting_structure": "a calculated one from the Materials Project"}, "ground_state": {"method": "r²SCAN", "program": "dft", "energy_above_hull_meV_per_atom": 14, "magnetic_order": "antiferromagnetic"}, "notes_on_the_results": {"notes": ["In this calculation it is an insulator. The moments on O1 (0.13 μB) and O2 (0.12 μB) count as induced, and not as spins.", "All of one atom's couplings add up to: Ru +15.0 meV. In such a sum each counts as positive where it favours this order. The model fades them out between 7 and 14 Å, and each sum is of the faded ones, though the chief couplings are given whole. Pairs that the crystal's symmetry relates have different couplings in this order, which no Heisenberg model on a rigid lattice would give. The couplings are therefore averaged, and then add up to: Ru +16.8 meV. In the model, parallel spins lie 30 meV per spin above this order, with the structure held.", "In the model this order is stable against every small turn, so no spiral, canting or other order lies lower. That is for the averaged couplings. With those that were calculated, a small turn lowers this order's energy markedly, so a canted state or another order may lie lower.", "In a classical Monte Carlo (UppASD) it orders at 29 K, against 65 K in mean field. Couplings that oppose this order cancel 46% of those that favour it. The Monte Carlo's figure is sensitive to errors in that share.", "Magnons, by UppASD's linear spin-wave theory without anisotropy: their band is 21 meV wide, and long waves travel at 13 km/s in the fastest direction and 2.4 in the slowest.", "Since the couplings that were calculated leave this order far from stable, neither its ordering temperatures nor its magnons count as values.", "In our tests this response put near neighbours' couplings up to about 4 meV too far in favour of the order that it started from. With couplings as weak as these, that can decide whether the order is stable, and raise its temperature and its magnons' energies and speeds.", "The remaining notes are on the crystal's structure and ground state.", "Without a U, the gap in r²SCAN of a compound with moments on an open d shell can be several times too narrow.", "The ground state leaves out spin–orbit coupling, which is strong on Ru, and can change or remove the moments, and with them the order and any gap."]}, "run_times": {"this_property": ["r²SCAN single point (20 atoms, 64 k-points, spin-polarised, light settings): 10 s on 16 vCPUs (AMD EPYC).", "r²SCAN single point with exchange couplings (20 atoms, 75 k-points, spin-polarised): 3.3 min on 16 vCPUs (AMD EPYC).", "UppASD, classical Heisenberg Monte Carlo temperature scan with the model's ground state and spin waves (2 spins and 86 couplings per cell, supercells of some thousands of spins): 17 s on 16 vCPUs (Intel Xeon).", "Together these used 61 vCPU-minutes."]}}